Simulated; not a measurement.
{"formula": "Zn2Sn3O8", "space_group": "C2/m", "property": "elastic stiffness", "method": {"name": "r²SCAN, from the stresses under strains of about 1% with the atoms relaxed, at 0 K", "program": "dft", "known_error": "In our tests of r²SCAN on semiconductors and insulators without moments, the bulk modulus was typically 6% from the measured one (167 crystals), and the shear modulus 4%, mostly too high (57)."}, "notes": ["The constants are the independent ones, in Voigt's notation, with x along a and y in the plane of a and b.", "The values leave out spin–orbit coupling.", "The remaining notes are on the crystal's structure and ground state.", "The gap of an oxide of Zn, Cd, In or tetravalent Sn in r²SCAN is often half the real one."], "structure": {"cell": {"a": 9.862, "b": 6.132, "c": 5.394, "beta": 99.88}, "sites": [["Zn", "4i", 0.3022, 0, 0.9284], ["Sn", "2a", 0, 0, 0], ["Sn", "4h", 0, 0.2563, 0.5], ["O", "4i", 0.1047, 0, 0.3614], ["O", "4i", 0.393, 0, 0.6316], ["O", "8j", 0.124, 0.2289, 0.8607]], "relaxed_in": "r²SCAN", "starting_structure": "a calculated one from the Alexandria database"}, "values": {"bulk_modulus_GPa": null, "shear_modulus_GPa": null, "young_modulus_GPa": null, "poisson_ratio": null, "elastically_stable": false, "elastic_constants_GPa": {"C11": 165, "C12": 62.1, "C13": 95.3, "C22": 318, "C23": 106, "C33": 279, "C44": 56.1, "C55": 60.7, "C66": -16.5, "C15": 17.7, "C25": -8.5, "C35": -23.1, "C46": -36.4}, "density_g_per_cm3": 6.35}, "ground_state": {"method": "r²SCAN", "program": "dft", "energy_above_hull_meV_per_atom": 107, "magnetic_order": "none"}, "notes_on_the_results": {"notes": ["The crystal is mechanically unstable, and has no moduli: a strain in the proportions ε₄ = 0.4, ε₆ = 1 lowers its energy.", "The remaining notes are on the crystal's structure and ground state.", "Another structure of this formula, one from the Materials Project in space group P6_3mc, lies 23 meV per atom below the crystal."]}, "run_times": {"this_property": ["r²SCAN relaxation in a fixed cell for the elastic constants, 9 runs (13 atoms, 135 k-points): from 9 s to 20 s (both of those: 5 steps) on 16 vCPUs (AMD EPYC), summing to 1.9 min."]}}